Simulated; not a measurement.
{"formula": "ZnS", "space_group": "P6_3mc", "property": "point defect", "of": {"defect": "Fe on Zn's site", "site": ["Zn", "2b", "1/3", "2/3", 0.1249]}, "method": {"name": "r²SCAN supercell at one k-point, searched from several starting structures in PBEsol, corrected for its size, and set against HSE06's band edges", "program": "VASP 6.6.1, with our DFT code for the band edges and the permittivity, and pydefect 0.10.1 for the correction", "known_error": "Twenty-nine levels of Ti to Cu, nearly all in tetrahedral semiconductors, were 0.2 eV from measured ones on average, but both in gaps of over 3.5 eV were 0.8 too high; formation energies were 0.5 eV off for Schottky and Frenkel pairs, nearly all in halides, and a like calculation of neutral oxygen vacancies was 0.8 eV off."}, "notes": ["Where Fe has a partly filled d or f shell, its levels are less sure, since r²SCAN misplaces such a shell.", "An electron that might trap itself beside it wasn't sought. Only the nearest neighbours are listed, so longer bonds may be left out. HSE06 often makes so wide a gap too narrow, by a few tenths of an eV or, in the widest, by over 2 eV, so levels may lie further from one edge or both than is given, and one just inside the true gap may be missed. The edges' error also passes into the formation energies of charged states, and of those with a shallow or localised carrier.", "The remaining notes are on the crystal's structure and ground state.", "The gap in r²SCAN is typically 20 to 30% too narrow, by our tests."], "caution": "Some of these results are doubtful; see the notes after them.", "values": {"host_band_gap_eV": 3.39, "stable_charges": [1, 0, -1], "transition_levels": [{"charges": "+1/0", "above_valence_band_eV": 1.1, "below_conduction_band_eV": 2.29}, {"charges": "0/-1", "above_valence_band_eV": 2.88, "below_conduction_band_eV": 0.51}], "formation_energy_with_fermi_level_at_valence_band_top_eV": {"+1": -0.85, "0": 0.25, "-1": 3.13}, "formation_energy_with_fermi_level_in_mid_gap_eV": 0.25, "growth_for_these_energies": {"favours_the_defect": "most", "chemical_potentials_from_elements_at_0_K_eV": {"Fe": 0.0, "Zn": -0.86}, "in_equilibrium_with": ["solid FeS from the Materials Project"]}, "unpaired_electrons": {"+1": 5, "0": 4, "-1": 3}, "capture_of_a_carrier": {"charge_before": 1, "captures": "electron", "zero_phonon_line_eV": 2.29, "relaxation_energy_eV": 0.27, "mean_phonon_energy_meV": 36, "huang_rhys_factor": 7.5, "classical_barrier_to_nonradiative_capture_eV": 3.76, "emission_peak_if_radiative_eV": 2.02, "emission_width_at_300_K_eV": 0.3}}, "measured": ["Measured on ZnS (phase not stated): defect level above the valence band 1.75 eV (for Fe, single donor (0/+)).", "Measured on ZnS (phase not stated): defect level above the valence band 2.01 eV (for Fe, donor (0/+), substitutional on cation site)."], "structure": {"cell": {"a": 3.81, "c": 24.913}, "sites": [["Zn", "2a", 0, 0, 0], ["Zn", "2b", "1/3", "2/3", 0.1249], ["Zn", "2b", "1/3", "2/3", 0.3751], ["Zn", "2b", "1/3", "2/3", 0.75], ["S", "2a", 0, 0, 0.0937], ["S", "2b", "1/3", "2/3", 0.2186], ["S", "2b", "1/3", "2/3", 0.4688], ["S", "2b", "1/3", "2/3", 0.8438]], "relaxed_in": "r²SCAN", "starting_structure": "a measured one from the Crystallography Open Database"}, "ground_state": {"method": "r²SCAN", "program": "our DFT code", "energy_above_hull_meV_per_atom": 0, "magnetic_order": "none"}, "notes_on_the_results": {"notes": ["Charges from +2 to −2 were calculated, in a supercell of 112 atoms whose images lie 10.1 Å apart. There, at one mean-value k-point, away from Γ, VASP relaxed 26 defect structures with PBEsol, and then, with r²SCAN, the best at each charge that the defect held. A relaxation stops, often at its first step in the second functional, once it is predicted to gain under 4 meV more in the first or 8 meV in the second, and that gain is counted. One that runs out of steps may have up to 50 meV left. The size correction (after Kumagai and Oba) uses a static permittivity of 8.5 to 8.6 by axis. Of three sites it is on the one that is lowest at a charge of 0, by 0.02 and 0.04 eV in PBEsol. Its other charges were started only there, and on another site its levels may differ. Of the four sites that Zn has, only three were calculated.", "Aligned by the mean electrostatic potential, HSE06's valence-band top lies 0.46 eV below r²SCAN's, and its conduction-band bottom 0.20 eV above r²SCAN's, whose gap is 2.72 eV with the supercell's settings. Unless it is said below, a deep level stays put while those edges move, so its depth changes by that edge's shift.", "At a charge of 0, with four unpaired electrons and 93% of the atoms' spin on one Fe, it has 4 S at 2.35 Å, where Zn had 4 S at 2.33 Å. At a charge of −1, with three unpaired electrons and 98% of the atoms' spin on one Fe, it has 4 S at 2.32 Å, where Zn had 4 S at 2.33 Å. At a charge of +1, with five unpaired electrons and 83% of the atoms' spin on one Fe, it has 4 S at 2.30 Å, where Zn had 4 S at 2.33 Å.", "At a charge of +1 the defect can capture an electron from the conduction-band bottom, which frees 2.29 eV. The atoms then move, by 1.7 amu^½ Å in mass-weighted distance, and give 0.27 eV to phonons, so the emission peaks at 2.02 eV. Of that relaxation, 0.05 eV is the correction for the cell's size, mostly for the ions' polarisation beyond it. The motion and its forces are only those within the cell. By the forces that set off that motion, the phonons' mean energy is 36 meV, and so the Huang–Rhys factor is 7.5. That makes the band 0.23 eV wide at half its height in the cold, and 0.30 eV at 300 K. The two states' parabolas cross 3.8 eV up, which is the classical barrier to capture without light. Any error in HSE06's gap passes into these energies. Stiff modes rule the phonons' mean energy, so the Huang–Rhys factor is a lower bound. This isn't the light of a transition within Fe's own d or f shells, which wasn't calculated. In our tests in GaN, this method's emission peaks were 0.15 to 0.9 eV too low.", "With the Fermi level at the valence-band top, the formation energy is 0.42 eV at a charge of +2 and 9.13 eV at −2. By these runs those charges are never stable, and in a larger cell the defect may not keep them.", "With the Fermi level less than 0.85 eV above the valence-band top, or less than 0.25 eV below the conduction-band bottom, its energy is below zero, so it would form until it had pushed the Fermi level back.", "Another form of this crystal is 1 meV per atom lower, so this one may be unstable to a distortion that this supercell can't hold."]}, "run_times": {"this_property": ["Our DFT code, r²SCAN single point (16 atoms, 36 k-points): 8 s on 4 vCPUs (Intel Xeon 6975P-C).", "Our DFT code, HSE06 single point (16 atoms, 36 k-points): 28 s on 16 vCPUs (AMD EPYC).", "Our DFT code, r²SCAN single point with band energies (16 atoms, 128 k-points, bands at 4 k-points): 19 s on 4 vCPUs (Intel Xeon 6975P-C).", "Our DFT code, r²SCAN DFPT Γ-point phonons, permittivity and Born charges with their ground state (16 atoms, 98 k-points, further k-points of its own for the field's response): 97 s on 16 vCPUs (AMD EPYC).", "pydefect, finite-size charge corrections, 26 runs: 2 to 4 s each on 4 vCPUs, summing to 77 s.", "Its runs, timed or not, include those on the perfect crystal, and any on an element, but not those behind its hull of competing phases."]}}